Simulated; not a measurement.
{"formula": "Cu2HgGe0.267Sn0.733S4", "space_group": "I-42m", "property": "random alloy", "of": {"alloy": "Cu2HgGe1-xSnxS4", "x": 0.733}, "method": {"name": "r²SCAN on a special quasirandom cell of 120 atoms, at 0 K and without the entropy of mixing; the gap is HSE06's without spin–orbit coupling, self-consistent on one k-point, plus what a dense mesh adds in the end members, and with degenerate band edges averaged", "program": "The DFT code, and icet 4.0 for the arrangement", "known_error": "In our tests on 80 compounds of Cu or Ag, HSE06 missed the measured gap by 0.35 eV on average, and was usually too narrow."}, "notes": ["In our tests two codes' mixing energies differed by up to 1.3 meV per atom, which here would be 0.05 eV in the interaction parameter.", "The cell holds only 4 Ge atoms, so it is a rough stand-in for a random alloy, above all for the bowing.", "The distances are means over each shared site's 4 nearest atoms."], "caution": "Some of these results are doubtful; see the notes after them.", "structure": {"cell": {"a": 5.564, "c": 10.822}, "sites": [["Cu", "4d", 0, 0.5, 0.25], ["Hg", "2a", 0, 0, 0], [{"Ge": 0.267, "Sn": 0.733}, "2b", 0, 0, 0.5], ["S", "8i", 0.236, 0.236, 0.3605]], "relaxed_in": "r²SCAN", "starting_structure": "one between the relaxed Cu2HgGeS4 and Cu2HgSnS4, both begun in the structure of Cu2HgGeS4, which is a measured one from the Crystallography Open Database"}, "values": {"band_gap_eV": 0.79, "band_gap_with_spin_orbit_eV": null, "gap_type": "direct", "valence_top_at": "Γ", "conduction_bottom_at": "Γ", "bowing_at_this_x_eV": 0.04, "end_members_gaps_in_this_structure_eV": {"Cu2HgGeS4": 1.09, "Cu2HgSnS4": 0.69}, "mixing_energy_meV_per_atom": 2.1, "interaction_parameter_eV_per_shared_site": 0.085, "formation_energy_eV_per_atom": -0.381, "density_g_per_cm3": 5.58, "volume_Å3_per_atom": 20.94, "volume_above_vegards_law_percent": 0.0, "mean_nearest_neighbour_distances_Å": {"Ge–S": 2.27, "Sn–S": 2.44}}, "ground_state": {"method": "r²SCAN", "program": "dft", "energy_above_hull_meV_per_atom": 9}, "notes_on_the_results": {"notes": ["The gap with spin–orbit coupling has no value, since the coupling may have inverted r²SCAN's bands, whose gap is 0.04 eV without it. Taken as it stands, the coupling's change of −0.02 eV would give 0.77 eV.", "Among measured and predicted phases the hull is of Cu3SnS4 (I-42m), Cu3GeS4 (I-42m), HgS (P3_221), SnS2 (P-3m1) and Hg, and lies 7 meV per atom below the end members in this structure, from which the mixing energy is taken.", "The structure is the supercell's average, in Cu2HgGeS4's symmetry, and the atoms lie up to 0.15 Å from its sites. A learned potential took the relaxation's first steps, and DFT finished it.", "The formation energy is relative to fcc Cu, solid Hg, diamond Ge, grey Sn and orthorhombic S₈."]}, "run_times": {"this_property": ["r²SCAN single point, 6 runs (8 atoms): from 6 s (75 k-points, spin-polarised, light settings) to 15 s (245 k-points) on 4 vCPUs, summing to 62 s.", "r²SCAN relaxation (8 atoms, 147 k-points, 4 steps): 7 s on 4 vCPUs (AMD EPYC 9R45).", "r²SCAN single point with band energies, 3 runs (8 atoms, 147 k-points): from 5 s (bands at 3 k-points) to 17 s (bands at 90 k-points) on 4 vCPUs (AMD EPYC), summing to 31 s.", "r²SCAN+SOC single point with band energies (8 atoms, 75 k-points, bands at 8 k-points): 19 s on 4 vCPUs (AMD EPYC).", "r²SCAN+SOC single point with band energies (8 atoms, 75 k-points, with a search for the band edges over many further k-points): 12 s on 16 vCPUs (AMD EPYC).", "The learned potential PET-MAD, first guess at the structure, which DFT may not use (8 atoms): 13 s on 4 vCPUs (AMD EPYC).", "r²SCAN single point, 7 runs (8 atoms): from 9 s (200 k-points, light settings) to 18 s (120 k-points) on 4 vCPUs (AMD EPYC), summing to 97 s.", "r²SCAN relaxation (8 atoms, 245 k-points, 4 steps): 17 s on 4 vCPUs (AMD EPYC).", "r²SCAN relaxation (120 atoms, 2×2×2 k-mesh, 4 steps): 3.6 min on 16 vCPUs (AMD EPYC).", "r²SCAN single point with band energies, 5 runs (8 atoms): from 7 s (15 k-points, bands at 3 k-points) to 16 s (245 k-points, bands at 115 k-points) on 4 vCPUs (AMD EPYC), summing to 53 s.", "r²SCAN single point with band energies, 2 runs: 18 s (8 atoms, 245 k-points, bands at 394 k-points) and 35 s (120 atoms, 1 k-point, bands at 1 k-point) on 16 vCPUs (AMD EPYC).", "The learned potential PET-MAD, relaxations of the shaken end members, with the choice of their supercell (120 atoms): 44 s on 4 vCPUs (Intel Xeon).", "HSE06 single point with band energies, 4 runs (8 atoms, bands at 3 k-points): from 17 s (15 k-points) to 19 s (5×5×5 k-mesh) on 16 vCPUs (AMD EPYC), summing to 73 s.", "icet and the learned potential PET-MAD, search for a special quasirandom structure, and its relaxation to start DFT from (120 atoms): 42 s on 4 vCPUs (Intel Xeon).", "r²SCAN+SOC single point with band energies, 2 runs (8 atoms, 15 k-points, bands at 3 k-points): 19 to 21 s each on 4 vCPUs (AMD EPYC).", "r²SCAN+SOC single point with band energies (120 atoms, 1 k-point, bands at 1 k-point): 2.0 min on 16 vCPUs (AMD EPYC).", "HSE06 single point with unfolded bands (120 atoms, 1 k-point, bands at 1 k-point): 28 min on 32 vCPUs (AMD EPYC).", "Together these used 18 vCPU-hours.", "Of these, the runs added for a random alloy's supercell (methods run: r²SCAN, a learned potential, HSE06, r²SCAN+SOC) used 18 vCPU-hours.", "A calculation may also rest on runs that weren't added for it.", "Its runs, timed or not, include those on its pure end members."]}}